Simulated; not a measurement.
{"material": "amorphous Ta₆₅Bi₁₃Si₉Te₁₃ oxide", "family": "optical oxide films and glasses", "design": {"base": "Ta", "second": "Te", "second_percent": 13, "third": "Bi", "third_percent": 13, "fourth": "Si", "fourth_percent": 9}, "nominal_atomic_percent": {"Bi": 3.99, "O": 69.33, "Si": 2.76, "Ta": 19.94, "Te": 3.99}, "method": "One cell of this glass, which learned potentials quenched from the melt and DFT then relaxed. One cell's values scatter about the glass's. Springs kept the hot anions from pairing. So fast a quench leaves more disorder than a real glass has, and the composition may really crystallise or unmix. VASP then calculated the cells in r²SCAN+rVV10 at one k-point, without spin. A cell counts as relaxed if no force is over 0.15 eV/Å. A learned potential proposes how the ions follow a strain or a field, and directions in which it slides are pinned. That can leave one cell's modulus a fifth too high. The moduli are Voigt's averages, an upper bound. Neighbours are counted within 1.32 times the cation's usual distance to its three nearest anions, and their means are over the cations. The mean bond length averages each kind of bond's median. The formation energy is from the elements' crystals and molecules, whose runs had their own cutoff and k-meshes, with no correction. The electrons' responses are plain r²SCAN's. The spectrum is of independent electrons on a finer mesh, with the empty bands raised by HSE06's shift. Tauc's line is fitted where α is 30,000 to 200,000 per cm, and no gap is given where it ends well below the cells' lowest transitions. The index is at 633 nm, from ε∞ in a finite field, with that spectrum's dispersion.", "check_against_measurements": {"summary": "Against measurements on dense films and bulk glasses of oxides and oxynitrides, this method's mean error, and its root-mean-square error in a change, were: density 1% low and 5% (45 cases); Young's modulus 18% low and 21% (29 cases); index 1% high and 3% (34 cases); dielectric constant κ 3% low and 37% (76 cases); Tauc gap 13% low and 23% (31 cases, and 1 with no value). Over amorphous materials of all sorts, they were 1% high and 2% for 50 bond lengths, and 1% high and 13% for 53 coordination numbers. No formation energy or thermal conductivity was compared.", "properties": {"density": {"bar": "met", "least_change_taken_as_resolved": "12%"}, "Young's modulus": {"bar": "missed, with an error in a change of 21% (23% among films), against a bar of 11% and 64% for predicting no change", "least_change_taken_as_resolved": "26%"}, "refractive index": {"bar": "missed, with an error in a change of 4.1% among films, against a bar of 3.5% and 19% for predicting no change", "least_change_taken_as_resolved": "7%"}, "dielectric constant κ": {"bar": "missed, with an error in a change of 37% (45% among films), against a bar of 15% and 90% for predicting no change", "least_change_taken_as_resolved": "57%"}, "Tauc gap": {"bar": "missed, with an error in a change of 23%, against a bar of 9% and 39% for predicting no change", "least_change_taken_as_resolved": "26%"}, "mean bond length": {"bar": "missed, with an error in a change of 2.7% among films, against a bar of 2% and 22% for predicting no change", "least_change_taken_as_resolved": "4%"}, "mean coordination number": {"bar": "missed, with an error in a change of 13% (15% among films), against a bar of 10% and 69% for predicting no change", "least_change_taken_as_resolved": "17%"}}}, "atoms_in_the_cell": {"Bi": 4, "O": 70, "Si": 3, "Ta": 20, "Te": 4}, "density_g_per_cm3": 7.252, "youngs_modulus_gpa": 77.481, "mean_coordination": 5.355, "mean_bond_length_angstrom": 2.0, "formation_energy_ev_per_atom": -2.637, "static_dielectric_constant": 20.893, "refractive_index": 2.129, "tauc_gap_ev": 4.468, "bulk_modulus_gpa": 58.226, "shear_modulus_gpa": 30.308, "electronic_dielectric_constant": 4.334, "hse06_gap_between_levels_at_gamma_ev": 4.385, "failures": [], "structure_from_the_learned_potential": {"cubic_cell_side_angstrom": 11.39, "positions_angstrom": {"Bi": [[8.751, 5.669, 9.464], [0.893, 4.264, 9.18], [1.278, 3.636, 4.961], [9.126, 1.005, 2.943]], "O": [[1.693, 5.5, 6.079], [0.656, 6.138, 0.689], [7.087, 8.856, 1.417], [7.745, 4.705, 11.223], [8.037, 7.621, 3.395], [0.674, 2.843, 11.206], [8.403, 10.722, 7.398], [3.122, 10.251, 10.473], [5.794, 6.653, 4.348], [5.948, 3.489, 1.66], [10.344, 4.73, 10.64], [3.734, 3.32, 2.753], [10.617, 3.909, 5.016], [2.951, 4.845, 0.585], [5.901, 6.522, 7.587], [5.596, 10.505, 11.234], [2.388, 9.595, 3.884], [5.985, 6.21, 1.498], [0.213, 11.1, 2.854], [10.423, 6.968, 8.668], [1.998, 6.039, 9.839], [2.975, 3.598, 9.194], [7.373, 1.045, 9.415], [7.94, 10.262, 10.255], [1.71, 0.716, 5.299], [7.24, 1.863, 3.301], [9.811, 1.2, 5.075], [5.491, 1.133, 7.592], [4.023, 7.981, 8.915], [0.678, 9.009, 1.45], [7.825, 7.516, 6.026], [9.791, 1.295, 7.633], [1.758, 1.681, 2.571], [5.269, 2.859, 4.85], [4.606, 0.877, 9.852], [0.098, 10.84, 6.969], [5.477, 3.615, 7.534], [10.143, 8.81, 6.465], [8.34, 7.532, 10.51], [6.575, 0.446, 5.428], [2.677, 10.607, 7.713], [5.257, 6.013, 10.252], [0.59, 2.58, 6.791], [3.815, 7.413, 6.061], [0.861, 4.006, 2.205], [10.087, 5.527, 2.207], [0.67, 0.104, 0.245], [3.095, 1.83, 0.232], [4.472, 8.376, 2.464], [10.694, 7.487, 4.038], [1.696, 7.17, 2.899], [5.221, 0.88, 1.593], [5.42, 3.368, 10.283], [8.004, 2.983, 6.248], [9.733, 2.708, 1.701], [9.775, 10.422, 0.966], [10.13, 9.93, 9.206], [0.966, 8.852, 9.627], [2.85, 7.589, 0.473], [5.953, 9.186, 4.497], [10.132, 1.238, 10.316], [1.46, 8.066, 7.353], [1.085, 1.166, 9.167], [9.99, 4.183, 7.869], [9.086, 10.09, 4.544], [3.13, 1.88, 7.369], [5.708, 9.333, 6.947], [2.922, 10.62, 1.664], [9.788, 7.926, 1.261], [4.038, 0.713, 3.781]], "Si": [[2.177, 6.188, 0.065], [11.359, 10.51, 1.369], [0.35, 1.307, 10.61]], "Ta": [[8.501, 8.965, 0.26], [4.474, 2.563, 8.805], [10.678, 4.159, 1.097], [1.634, 0.852, 7.278], [2.447, 3.137, 1.474], [9.914, 2.965, 6.539], [6.255, 2.31, 6.298], [6.184, 7.579, 2.679], [2.657, 8.642, 2.152], [5.991, 4.659, 0.197], [9.087, 0.182, 9.14], [11.024, 8.588, 8.198], [2.216, 0.149, 3.578], [5.42, 2.183, 2.971], [4.008, 0.151, 0.347], [5.915, 7.607, 5.995], [2.65, 9.277, 9.031], [11.186, 7.144, 2.158], [9.781, 10.995, 6.188], [9.105, 8.215, 4.773]], "Te": [[5.169, 10.59, 5.557], [6.092, 10.952, 9.447], [1.983, 7.345, 5.629], [4.329, 6.114, 8.639]]}}, "structure_relaxed_by_dft": {"cubic_cell_side_angstrom": 11.22, "positions_angstrom": {"Bi": [[8.767, 5.507, 8.994], [1.044, 4.435, 8.478], [1.793, 3.025, 5.044], [8.239, 0.939, 3.056]], "O": [[1.834, 5.223, 6.464], [0.451, 6.479, 0.252], [6.949, 8.619, 1.221], [7.932, 4.074, 11.216], [7.868, 7.53, 3.304], [0.422, 2.715, 0.137], [8.294, 10.454, 7.129], [3.4, 10.128, 10.741], [5.69, 6.507, 4.274], [5.479, 3.479, 1.569], [10.209, 4.478, 10.187], [3.251, 3.767, 2.879], [10.911, 3.518, 4.799], [2.567, 4.912, 0.435], [6.153, 6.495, 7.544], [5.829, 10.885, 0.152], [2.164, 9.447, 3.836], [6.075, 5.992, 1.473], [0.092, 11.022, 2.801], [10.393, 6.8, 8.348], [2.139, 6.205, 9.389], [3.061, 3.593, 8.774], [7.178, 0.925, 9.184], [7.744, 9.925, 9.985], [1.473, 0.595, 5.35], [6.777, 2.456, 3.759], [9.513, 1.112, 4.88], [5.537, 1.0, 7.127], [4.294, 7.915, 8.928], [0.786, 9.045, 1.328], [7.871, 7.284, 5.879], [9.672, 1.186, 7.424], [1.348, 2.032, 2.857], [4.829, 3.179, 4.989], [4.479, 0.963, 9.753], [0.156, 10.53, 7.06], [5.686, 3.471, 7.375], [10.115, 8.653, 6.249], [8.533, 7.197, 10.393], [6.599, 0.413, 5.05], [2.69, 10.303, 8.114], [5.65, 5.999, 10.165], [0.673, 2.431, 6.939], [3.936, 7.129, 6.243], [0.334, 4.432, 1.902], [9.37, 5.338, 1.781], [0.66, 0.109, 0.232], [3.04, 2.054, 0.588], [4.333, 8.22, 2.311], [10.579, 6.918, 3.96], [1.667, 6.898, 2.617], [5.198, 0.96, 2.062], [5.426, 3.37, 10.013], [8.034, 3.045, 6.066], [9.243, 2.352, 1.753], [9.563, 10.275, 0.863], [9.92, 9.678, 9.082], [0.948, 8.739, 9.562], [2.784, 7.694, 0.137], [5.819, 9.036, 4.489], [9.902, 1.214, 10.08], [1.513, 7.953, 7.118], [1.177, 1.229, 9.19], [9.999, 4.279, 7.433], [9.087, 9.84, 4.336], [3.17, 1.655, 7.133], [5.798, 9.249, 6.918], [2.897, 10.75, 1.875], [9.719, 7.852, 1.5], [3.538, 1.23, 3.874]], "Si": [[1.991, 6.299, 11.01], [11.113, 10.394, 1.314], [0.25, 1.326, 10.51]], "Ta": [[8.491, 8.692, 0.226], [4.505, 2.475, 8.489], [9.861, 3.818, 0.782], [1.676, 0.603, 7.441], [1.962, 3.39, 1.518], [9.959, 2.85, 6.266], [6.31, 2.346, 5.862], [6.055, 7.436, 2.572], [2.454, 8.515, 2.147], [6.135, 4.465, 0.145], [8.898, 0.091, 8.899], [11.004, 8.493, 8.031], [1.894, 0.197, 3.52], [4.839, 2.551, 3.131], [4.063, 0.445, 0.625], [5.967, 7.504, 5.863], [2.792, 8.933, 9.512], [10.9, 6.503, 2.018], [9.717, 10.728, 5.997], [9.12, 7.936, 4.591]], "Te": [[5.181, 10.522, 5.653], [5.932, 10.704, 9.519], [2.154, 6.931, 5.69], [4.634, 6.067, 8.589]]}}, "run_times": ["melt and quench on the learned potential PET-MAD-S 1.6 (with VASP's single points, to correct its pressure), 6 runs (98 to 101 atoms): 4,849 to 5,463 s each on 4 vCPUs (Intel Xeon).", "r²SCAN+rVV10 relaxation in VASP, 6 runs (98 to 101 atoms): 441 to 2,024 s each on 16 vCPUs (AMD EPYC, Intel Xeon).", "r²SCAN response to a field in VASP, 4 runs (98 to 101 atoms): 1,974 to 2,741 s each on 16 vCPUs (AMD EPYC, Intel Xeon).", "r²SCAN response to a field in VASP (again, by damped steps, as the Born charges had missed their sum rule), 4 runs (98 to 101 atoms): 2,801 to 4,637 s each on 16 vCPUs (AMD EPYC).", "r²SCAN+rVV10 force constants in VASP, 4 runs (98 to 101 atoms): 495 to 731 s each on 16 vCPUs (AMD EPYC, Intel Xeon).", "r²SCAN+rVV10 elastic constants in VASP, 6 runs (98 to 101 atoms): 940 to 1,422 s each on 16 vCPUs (AMD EPYC, Intel Xeon).", "HSE06 levels in VASP, 4 runs (98 to 101 atoms): 266 to 378 s each on 16 vCPUs (AMD EPYC, Intel Xeon).", "r²SCAN optical spectrum in VASP, 4 runs (98 to 101 atoms): 706 to 853 s each on 16 vCPUs (AMD EPYC, Intel Xeon)."]}